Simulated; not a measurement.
{"formula": "MgSe", "space_group": "P6_3mc", "property": "barrier to an atom's migration", "of": {"atom": "Se", "mechanism": "interstitial", "path": "the easiest"}, "method": {"name": "r²SCAN+rVV10 in a supercell, on paths from nudged elastic bands in the learned potential PET-MAD", "program": "The DFT code, with UPET 0.3.1 and ASE 3.30 for the paths", "known_error": "For insulators' own interstitials we have compared only four barriers with measurements, and plain r²SCAN was 0.2 to 0.4 eV too low for F in three fluorites, and 0.06 for Ag in AgBr."}, "notes": ["The barrier is the least energy, above the lowest form of one isolated interstitial, at which the hops that were found join into an endless path. The energy to make the interstitial, its binding to other defects, and zero-point motion are left out.", "The supercell has 48 atoms and repeats every 10.8 Å, with the crystal's lattice held. The supercell is neutral, but its interstitial may pass charge to the crystal's bands, and a real one may be charged.", "The potential's own values, the hops' lengths, the neighbours at the saddle and the size corrections come from structures that the learned potential PET-MAD relaxed and DFT didn't. The potential was trained on r²SCAN.", "Each energy has its own size correction, for the strain between the defect and its periodic copies, which the potential finds in a cell of 192 atoms.", "For such a defect a potential can be much farther from DFT than for a simple ion in a salt.", "Fixed settings of the search for hops, unless a run says otherwise: BFGS relaxes the defect's forms to 0.015 eV/Å or for 150 steps, whichever comes first. A band starts with 5 to 9 images between its ends, and has springs of 1 eV/Å² and the improved tangent. FIRE moves it to 0.3 eV/Å or for 25 steps, and then, with its top image climbing and looser limits for the others, to 0.04 eV/Å or for 80 steps. A band that passes a resting place is split there. A top image that hasn't settled is then moved on its own, by BFGS. A hop is given up if its ends relax to other places, if over 0.12 eV/Å is left on its top image, or if an atom jumps over 2.2 Å between images. In a larger cell BFGS relaxes each form and saddle to 0.01 eV/Å or for 110 steps, with a saddle kept from moving along its band. Any band still running 120 minutes into the search is stopped, and so is any relaxation at 180 minutes.", "Fixed settings of DFT's correction of a hop: it takes up to 10 quasi-Newton steps, which start from the potential's force constants and move no atom over 0.2 Å. They end once the next is predicted to change the energy by under 0.02 eV, or 0.06 after the last that is allowed, and that change is added. A saddle whose first forces reach 0.15 eV/Å (rms) is also tested by a step off it.", "The remaining notes are on the crystal's structure and ground state.", "A real form can lie above another if it is made at high pressure or temperature. DFT can also misrank two forms, as r²SCAN puts rutile above anatase, and hcp Co above bcc.", "The gap in r²SCAN+rVV10 is typically 20 to 30% too narrow, by our tests."], "caution": "Some of these results are doubtful; see the notes after them.", "values": {"barrier_eV": 0.48, "path_crosses_the_crystal": "in all three directions", "hops_calculated_in_DFT": [{"between": "form B and form C", "atoms_move_by_Å": [1.4, 1.22], "saddle_above_the_lowest_form_eV": 0.3}, {"between": "form B and form C", "atoms_move_by_Å": [1.08, 1.05], "saddle_above_the_lowest_form_eV": 0.48}], "neighbours_of_the_atom_that_moves_farthest": {"at_the_limiting_saddle": "3 Mg at 2.54 to 2.58 Å and 1 Se at 2.53 Å", "nearest_other_atom_there": "Mg at 3.56 Å", "nearest_Mg_there_had_they_not_moved": "2.18 to 2.56 Å"}, "size_correction_in_the_barrier_eV": 0.03, "by_the_learned_potential_alone": {"barrier_eV": 0.51, "energies_along_the_limiting_hop_without_size_correction_eV": [0.19, 0.2, 0.22, 0.45, 0.48, 0.38, 0.28], "limiting_hop_bows_by_Å": 0.0}}, "structure": {"cell": {"a": 4.208, "c": 6.791}, "sites": [["Mg", "2b", "1/3", "2/3", 0], ["Se", "2b", "1/3", "2/3", 0.3787]], "relaxed_in": "r²SCAN+rVV10", "starting_structure": "a calculated one from the Materials Project"}, "ground_state": {"method": "r²SCAN+rVV10", "program": "dft", "energy_above_hull_meV_per_atom": 19, "magnetic_order": "none"}, "notes_on_the_results": {"notes": ["As the potential relaxes it, without DFT, the interstitial can rest in several forms. Form A is a pair of Se atoms 2.42 Å apart, in place of one on a site of Se. Form B, which is 0.21 eV higher, is a pair of Se atoms 2.41 Å apart, in place of one on a site of Se. Form C, which is 0.29 eV higher, is at (0.04, 0.52, 0.18), with 2 Mg at 2.51 to 2.65 Å and 1 Se at 2.41 Å (1 atom of Mg has moved 1.1 Å).", "For the lowest interstitial, the limiting saddle and the other saddle, DFT's energy is that of a structure which the potential relaxed and DFT didn't, since DFT's forces on it were already small.", "The interstitial and the saddle were both started with a spin, and ended with none.", "On the potential's interstitial and saddle, r²SCAN+rVV10 found forces of 0.04 eV/Å (rms), so small that the energy to be gained by relaxing was only estimated.", "In the supercell the potential has 0.48 eV for the saddle that limits its own easiest path, and on the same structures, with no atom moved, a second potential, PET-OMat, has 0.40 eV.", "The search follows a limited number of forms and hops, and can miss a lower path. Of 13 candidate hops, 8 were followed to a saddle, and 3 of those proved to be several hops in a row.", "The remaining notes are on the crystal's structure and ground state.", "The crystal lies 19 meV per atom above another structure of this formula, a measured one (COD 9008673) in space group Fm-3m."]}, "run_times": {"this_property": ["The learned potential PET-MAD, relaxations and nudged elastic bands for an interstitial's hops (49 atoms, at least 8 paths, minima and saddles relaxed again with 193 atoms): 3.0 min on 16 vCPUs (Intel Xeon).", "The learned potential PET-MAD, finite-difference Hessian to precondition DFT's steps, 3 runs (49 atoms): 29 to 35 s each on 4 vCPUs (AMD EPYC), summing to 98 s.", "r²SCAN+rVV10 single point, 3 runs (49 atoms, 1 k-point, spin-polarised): 46 s to 2.4 min each on 16 vCPUs (AMD EPYC), summing to 4.0 min.", "Together these used 2.0 vCPU-hours."]}}